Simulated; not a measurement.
{"formula": "Tl3Ce3NpSe8", "space_group": "R-3m", "property": "band gap", "method": {"name": "HSE06, without phonons or spin–orbit coupling", "program": "dft", "known_error": "We have no test on such magnets, and in our tests on four magnetic dioxides of actinides HSE06 missed the measured gap by 0.3 eV on average."}, "notes": ["The least direct gap is taken within one spin.", "Spin–orbit coupling, which is left out, splits a partly filled f shell, and may change this gap markedly.", "Coordinates of k are in the reciprocal axes of the conventional cell.", "The remaining notes are on the crystal's structure and ground state.", "r²SCAN leaves the 4f electron of trivalent Ce at the Fermi level, which can make an insulator a metal. A partly filled 4f shell has several states in r²SCAN, and a calculation can end in one that is up to 0.1 eV per atom above the lowest.", "A partly filled 5f shell has several states in r²SCAN, and a calculation can end in one that is up to 0.1 eV per atom above the lowest, with another gap and another ranking of the magnetic orders.", "The ground state's moments on neptunium are the spins alone, without the orbital moments that spin–orbit coupling brings. The real moments on neptunium, and their order, may be quite different, or they may vanish.", "r²SCAN puts the filled 5f levels of neptunium too high and the empty ones too low, so the real gap may be much wider than r²SCAN's.", "r²SCAN+rVV10 can choose the wrong magnetic order, or give one to a crystal that really has none."], "caution": "Some of these results are doubtful; see the notes after them.", "values": {"band_gap_eV": 1.39, "gap_type": "between opposite spins", "valence_top_at": "zone-boundary point k = (0, 0, 1.5)", "conduction_bottom_at": "zone-boundary point k = (0.5, 0, 0.5)", "least_direct_gap_eV": 1.66, "least_direct_gap_at": "zone-boundary point k = (0, 0, 1.5)", "band_gap_with_spin_orbit_eV": null}, "structure": {"cell": {"a": 8.588, "c": 22.879}, "sites": [["Tl", "9d", 0.5, 0, 0.5], ["Ce", "9e", 0.5, 0, 0], ["Np", "3a", 0, 0, 0], ["Se", "6c", 0, 0, 0.2625], ["Se", "18h", 0.1599, 0.8401, 0.0686]], "relaxed_in": "r²SCAN+rVV10", "starting_structure": "a calculated one from the Alexandria database"}, "ground_state": {"method": "r²SCAN+rVV10", "program": "dft", "energy_above_hull_meV_per_atom": 32, "band_gap_eV": 0.16, "band_gap_with_spin_orbit_eV": 0.13, "magnetic_order": "ferromagnetic"}, "notes_on_the_results": {"notes": ["The valence top is in the minority spin, and the conduction bottom in the other.", "HSE06's state is the lower of two that were found with the d or f orbitals filled differently, by 48 meV per atom.", "HSE06 with spin–orbit coupling isn't set up here for magnets. The change that the coupling makes in r²SCAN+rVV10 would leave a gap of 1.36 eV, but what it does to this partly filled shell there needn't hold in HSE06."]}, "run_times": {"this_property": ["HSE06 single point with band energies, 2 runs (15 atoms, 16 k-points, bands at 2 k-points, spin-polarised): 7.3 to 7.7 min each on 16 vCPUs (Intel Xeon).", "PBEsol+U single point, 2 runs (15 atoms, 9 k-points, spin-polarised): 1.8 to 7.5 min each on 4 vCPUs (Intel Xeon).", "PBEsol+U search for the lowest filling of the orbitals (15 atoms, 9 k-points, spin-polarised, light settings): 5.5 min on 4 vCPUs (Intel Xeon).", "Together these used 5.0 vCPU-hours."]}}